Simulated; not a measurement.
{"formula": "C6H12FeN8O8", "space_group": "P-1", "property": "spin–orbit splittings at the band edges", "method": {"name": "r²SCAN with spin–orbit coupling", "program": "dft", "known_error": "In our tests on 11 semiconductors with no atom heavier than tellurium, r²SCAN's split-off energies were typically 5% under the measured ones (in Carrier and Wei, arXiv:cond-mat/0403409), while its gaps are usually too narrow, and its spin splittings have had only one test against measurement (Sakano et al., arXiv:1205.3005)."}, "notes": ["The bands, and so the gap, were made self-consistent with spin–orbit coupling, with no atom moved.", "The crystal has an inversion, which with time reversal keeps every level twofold, so no band's spins are split.", "Coordinates of k are in the reciprocal axes of the conventional cell.", "The remaining notes are on the crystal's structure and ground state.", "The gap in r²SCAN+rVV10 is typically 20 to 30% too narrow, by our tests."], "caution": "The crystal's structure or ground state is in some doubt; see the notes after the results.", "values": {"r²SCAN_gap_without_the_coupling_eV": 1.52, "r²SCAN_gap_with_the_coupling_eV": 1.51, "valence_top_at": "zone-boundary point k = (0.5, 0, 0)", "conduction_bottom_at": "near k = (0.19, 0.01, 0.46)", "valence_spin_splitting_meV": 0, "valence_spin_splitting_coefficient_α_eV_Å": 0, "conduction_spin_splitting_meV": 0, "conduction_spin_splitting_coefficient_α_eV_Å": 0}, "structure": {"cell": {"a": 6.52, "b": 6.706, "c": 8.409, "alpha": 109.97, "beta": 89.68, "gamma": 107.39}, "sites": [["Fe", "1a", 0, 0, 0], ["C", "2i", 0.1384, 0.6901, 0.1041], ["C", "2i", 0.1464, 0.4863, 0.1027], ["C", "2i", 0.1182, 0.2045, 0.3826], ["O", "2i", 0.3194, 0.6101, 0.5243], ["O", "2i", 0.3126, 0.0683, 0.9848], ["O", "2i", 0.3615, 0.5623, 0.7654], ["O", "2i", 0.4199, 0.068, 0.6873], ["N", "2i", 0.0072, 0.2929, -0.0015], ["N", "2i", 0.0575, 0.1221, 0.2381], ["N", "2i", 0.1782, 0.2709, 0.5456], ["N", "2i", 0.2906, 0.4911, 0.6139], ["H", "2i", 0.2532, 0.8417, 0.189], ["H", "2i", 0.266, 0.4804, 0.188], ["H", "2i", 0.3584, 0.0798, 0.8732], ["H", "2i", 0.3258, 0.1246, 0.6366], ["H", "2i", 0.3837, 0.9087, 0.6206], ["H", "2i", 0.4157, 0.1856, 0.0767]], "relaxed_in": "r²SCAN+rVV10", "starting_structure": "a measured one from the Crystallography Open Database"}, "ground_state": {"method": "r²SCAN+rVV10", "program": "dft", "energy_above_hull_meV_per_atom": 387, "magnetic_order": "none"}, "notes_on_the_results": {"notes": ["Without the coupling, neither edge is a threefold level that lies clear of the other bands, so no split-off energy is given.", "The remaining notes are on the crystal's structure and ground state.", "Its volume ends 12% smaller and its cell's b ends 7% shorter than in the measured structure from which it began. The calculation leaves out thermal and zero-point expansion.", "An atom of Fe has a shortest bond of 1.88 Å, against 2.08 in the starting structure. So it may have ended in a lower spin state than the real crystal's, and then the structure, moments and gap aren't the real one's."]}, "run_times": {"this_property": ["r²SCAN single point, 2 runs (35 atoms): 7 s (36 k-points) and 13 s (120 k-points) on 16 vCPUs (AMD EPYC).", "r²SCAN single point with band energies, 2 runs (35 atoms, 36 k-points): 15 s (bands at 125 k-points) and 15 s (bands at 45 k-points) on 16 vCPUs (AMD EPYC).", "r²SCAN+SOC single point with band energies (35 atoms, 36 k-points, with a search for the band edges over many further k-points): 20 s on 16 vCPUs (AMD EPYC).", "Together these used 19 vCPU-minutes."]}}